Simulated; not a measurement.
{"formula": "MnRuIr4", "space_group": "Pmmm", "property": "magnetic ground state among collinear orders", "method": {"name": "r²SCAN", "program": "dft", "known_error": "On metals of V to Ni other than oxides and halides in our tests, it told rightly whether a magnet has a net moment or is an antiferromagnet in 82 of 96, made strong magnets' net moments 14% too large on average, and gave moments to 13 of 22 that have no magnetic order. Its competing phases and elements may have used any of our builds. Put on one zero, their energies agreed within 0.13 meV per atom in nine of ten, but about one magnetic run in fifty ended in another state."}, "notes": ["The moments are spins alone, and a site's is that within a sphere whose radius is about 0.4 of its atom's shortest bond.", "A label such as Ir1 counts that element's sites, in the structure's order.", "The values with spin–orbit coupling rest on a further run, with no atom moved and the spins started along c. All the others leave it out.", "Plain r²SCAN's moments in the antiferromagnetic metals that we tested were about right where the measured ones are large, but 1 to 2 μB too high where those are about 2 μB or less. Plain r²SCAN also gives moments, small or large, to many metals that have no magnetic order."], "caution": "Some of these results are doubtful; see the notes after them.", "values": {"magnetic_order": "antiferromagnetic", "kind_of_order_is_decided_in_this_method": true, "net_moment_μB_per_formula_unit": 0.0, "site_moments_μB": {"Mn": [3.39, -3.39], "Ir1": [0.04, -0.04]}, "with_spin_orbit": {"sizes_of_spin_moments_μB": {"Mn": 3.39}}, "without_it_on_the_same_k_points": {"sizes_of_spin_moments_μB": {"Mn": 3.4}}, "list_of_orders": [{"order": "spins opposed in all of the Mn–Mn pairs at 2.71 Å, none at 3.80 Å and half at 8.11 Å", "energy_meV_per_magnetic_atom": -144}, {"order": "spins opposed in all of the Mn–Mn pairs at 2.71 Å, none at 3.80 Å and none at 8.11 Å", "energy_meV_per_magnetic_atom": -142}, {"order": "the ground state's order (spins opposed in all of the Mn–Mn pairs at 2.71 Å, none at 3.80 Å and all at 8.11 Å)", "energy_meV_per_magnetic_atom": -141}, {"order": "spins opposed in half of the Mn–Mn pairs at 2.71 Å, none at 3.80 Å and none at 8.11 Å", "energy_meV_per_magnetic_atom": -97}, {"order": "parallel spins", "energy_meV_per_magnetic_atom": 0}]}, "structure": {"cell": {"a": 2.707, "b": 3.799, "c": 8.108}, "sites": [["Mn", "1a", 0, 0, 0], ["Ru", "1h", 0.5, 0.5, 0.5], ["Ir", "2q", 0, 0, 0.3346], ["Ir", "2t", 0.5, 0.5, 0.1638]], "relaxed_in": "r²SCAN", "starting_structure": "a calculated one from the Alexandria database"}, "ground_state": {"method": "r²SCAN", "program": "dft", "energy_above_hull_meV_per_atom": 52}, "notes_on_the_results": {"notes": ["By their coarse meshes of k-points, the list's energies can be several meV off.", "Spins are opposed in all of the Mn–Mn pairs at 2.71 Å and in none at 3.80 Å. The spins form alternating (101) layers, 2.6 Å apart.", "This is the lowest state found from 11 collinear starts. The list's distances and energies, per Mn, are from rougher runs with fewer k-points, on the structure relaxed from parallel spins. With the two compared states relaxed and with the full k-points, this state lies 152 meV per Mn below parallel spins. The order that is lowest in the list ends 1.9 meV per Mn above this one. The list leaves out further states, from −78 up."]}}